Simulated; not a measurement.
{"formula": "Cu2ZnSnSe4", "space_group": "I-42m", "property": "a calculation that gave no result", "of": "the paramagnet's gap, local moments and mass enhancement, from its d electrons' repulsion", "method": {"name": "DFT+DMFT, starting from the crystal as relaxed in r²SCAN", "program": "Quantum ESPRESSO 7.5", "settings": {"double_counting": "fixed", "kelvin": 600, "anion_u": true}, "in_general": "Dynamical mean-field theory solves open d shells' density–density repulsion by quantum Monte Carlo, without magnetic order, spin–orbit coupling or correlations between atoms. It starts from DFT, with a fixed U lowering anions' p levels. U is from linear response (±0.5 eV), and J 70% of the atom's. Gaps are mostly within 1 eV of measurement (Fe₂O₃'s is nearly doubled), γ within about threefold. Some Mott insulators stay metallic. Its bands are r²SCAN's, or PBEsol's if that loop fails, lets a d count run away or loses a high spin. In our tests its gaps on r²SCAN's and PBEsol's bands differed by up to about 0.8 eV, either way. On r²SCAN's its γ was lower in 9 of 10 metals, typically by 15%, and so further below measurement in 8. On r²SCAN's bands over a third of the high-spin oxides of Mn, Fe and Co didn't settle, and so got no values. On PBEsol's, the fluoride MnF₂'s gap is 2 to 4 eV too narrow. Quantum ESPRESSO gives the bands and U. TRIQS gives the orbitals and lattice sums, and w2dynamics the Monte Carlo, which TRIQS repeats. Our own scripts run the loop, fit the self-energy, and derive gaps, masses and γ."}, "notes": ["Its times may leave out other runs that it had begun."], "structure": {"cell": {"a": 5.69, "c": 11.417}, "sites": [["Cu", "4d", 0, 0.5, 0.25], ["Zn", "2a", 0, 0, 0], ["Sn", "2b", 0, 0, 0.5], ["Se", "8i", 0.2411, 0.2411, 0.1342]], "relaxed_in": "r²SCAN", "starting_structure": "a calculated one from the Materials Project"}, "notes_on_the_results": {"notes": ["In PBEsol without spin, the d shell of Cu has under 0.15 states in the nearest 1.5 eV of the filled bands or of the empty ones. That is this method's cut-off, so it finds no open shell to correlate."], "on_the_method": {"caveats": ["This is the stannite ordering. Neutron studies find the kesterite ordering, with Cu and Zn partly mixed."]}}, "run_times": {"this_calculation": ["Quantum ESPRESSO, PBEsol ground state with its orbital projections (8 atoms): 27 s on 16 vCPUs (AMD EPYC)."]}}